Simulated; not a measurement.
{"formula": "C12H16N2O2S", "space_group": "P-1", "property": "Bader charges", "method": {"name": "r²SCAN+rVV10, with Bader's analysis of the density", "program": "our DFT code", "known_error": "In our tests on over 100 crystals, our DFT code's and VASP's mean charges of an element differed by 0.01 e in the median, and by about 0.3 e at most, in perchlorates, where our DFT code's match a calculation with all the electrons."}, "notes": ["Sites are numbered by element in the order of the structure's list, and are given only where an element's atoms differ by 0.05 e or more.", "A Bader charge is not an oxidation state: in a salt it's usually smaller, and in an alloy it also counts how the atoms share the space.", "Our own script averages the atoms' charges, and gives any maximum of the density on a bond between two like atoms of a non-metal or metalloid to those atoms.", "The remaining notes are on the crystal's structure and ground state.", "In a crystal of molecules, the gap in r²SCAN+rVV10 was typically 35 to 45% narrower than by G₀W₀ in our tests."], "values": {"mean_charges_e": {"C": 0.03, "H": 0.07, "O": -1.39, "N": -0.92, "S": 3.13}, "charges_of_unlike_sites_e": {"C1": 0.0, "C2": -0.03, "C3": -0.02, "C4": -0.03, "C5": -0.22, "C6": -0.03, "C7": -0.03, "C8": -0.01, "C9": 0.02, "C10": 0.69, "C11": 0.0, "C12": 0.01, "H1": 0.03, "H2": 0.04, "H3": 0.04, "H4": 0.07, "H5": 0.48, "H6": 0.01, "H7": 0.07, "H8": 0.05, "H9": 0.02, "H10": 0.09, "H11": 0.03, "H12": 0.05, "H13": 0.1, "H14": 0.0, "H15": 0.04, "H16": 0.03, "N1": -1.0, "N2": -0.85}, "mean_basin_volumes_Å3": {"C": 10.0, "H": 6.2, "O": 17.8, "N": 14.2, "S": 5.8}}, "structure": {"cell": {"a": 8.159, "b": 8.21, "c": 10.274, "alpha": 99.83, "beta": 107.41, "gamma": 109.88}, "sites": [["C", "2i", 0.029, 0.2173, 0.478], ["C", "2i", 0.0581, 0.402, 0.7016], ["C", "2i", 0.1208, 0.1641, 0.3821], ["C", "2i", 0.14, 0.3472, 0.6123], ["C", "2i", 0.138, 0.6734, 0.3443], ["C", "2i", 0.1674, 0.8575, 0.5648], ["C", "2i", 0.2298, 0.9917, 0.9687], ["C", "2i", 0.252, 0.8037, 0.4773], ["C", "2i", 0.2656, 0.1784, 0.9446], ["C", "2i", 0.3438, 0.0351, 0.1257], ["C", "2i", 0.4553, 0.2366, 0.193], ["C", "2i", 0.4556, 0.3088, 0.0655], ["H", "2i", 0.049, 0.0191, 0.3239], ["H", "2i", 0.0803, 0.9055, 0.9383], ["H", "2i", 0.1153, 0.238, 0.3028], ["H", "2i", 0.1448, 0.5022, 0.8059], ["H", "2i", 0.1232, 0.7012, 0.0413], ["H", "2i", 0.1547, 0.2191, 0.955], ["H", "2i", 0.2574, 0.9607, 0.6675], ["H", "2i", 0.2687, 0.1972, 0.443], ["H", "2i", 0.2673, 0.1793, 0.839], ["H", "2i", 0.2923, 0.4036, 0.647], ["H", "2i", 0.2808, 0.9131, 0.9058], ["H", "2i", 0.3813, 0.2912, 0.249], ["H", "2i", 0.4043, 0.8616, 0.5124], ["H", "2i", 0.43, 0.6987, 0.9663], ["H", "2i", 0.4051, 0.7296, 0.7278], ["H", "2i", 0.4733, 0.4497, 0.0894], ["O", "2i", 0.1131, 0.4306, 0.1303], ["O", "2i", 0.4319, 0.6447, 0.3137], ["N", "2i", 0.2505, 0.7414, 0.124], ["N", "2i", 0.3573, 0.9251, 0.1982], ["S", "2i", 0.2413, 0.6096, 0.2293]], "relaxed_in": "r²SCAN+rVV10", "starting_structure": "a measured one from the Crystallography Open Database"}, "ground_state": {"method": "r²SCAN+rVV10", "program": "our DFT code", "energy_above_hull_meV_per_atom": 211, "magnetic_order": "none"}, "notes_on_the_results": {"notes": ["The remaining notes are on the crystal's structure and ground state.", "Its volume ends 6% smaller than in the measured structure from which it began. The calculation leaves out thermal and zero-point expansion."]}, "run_times": {"this_property": ["Our DFT code, r²SCAN+rVV10 single point with Bader charges (66 atoms, 75 k-points): 49 s on 16 vCPUs (AMD EPYC)."]}}